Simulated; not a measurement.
{"formula": "FePt5", "space_group": "P-62m", "property": "magnetic ground state among collinear orders", "method": {"name": "r²SCAN", "program": "dft", "known_error": "On metals of V to Ni other than oxides and halides in our tests, it told rightly whether a magnet has a net moment or is an antiferromagnet in 82 of 96, made strong magnets' net moments 14% too large on average, and gave moments to 13 of 22 that have no magnetic order. Its competing phases and elements may have used any of our builds. Put on one zero, their energies agreed within 0.13 meV per atom in nine of ten, but about one magnetic run in fifty ended in another state."}, "notes": ["The moments are spins alone, and a site's is that within a sphere whose radius is about 0.4 of its atom's shortest bond.", "A label such as Pt1 counts that element's sites, in the structure's order.", "The values with spin–orbit coupling rest on a further run, with no atom moved and the spins started along c. All the others leave it out.", "Moments that are too large can reverse the polarisation's sign, as they do in iron.", "r²SCAN puts the magnetic metals Cr, Fe and Co too low in energy beside many of their compounds, so one that has been made can seem unstable, most of all where that element is among its competing phases.", "In our tests r²SCAN made most magnetic metals' net moments too large, a few by over half. A weak moment can be several times too large, and even a large one may not be real."], "caution": "Some of these results are doubtful; see the notes after them.", "structure": {"cell": {"a": 4.789, "c": 4.523}, "sites": [["Fe", "1a", 0, 0, 0], ["Pt", "2c", "1/3", "2/3", 0], ["Pt", "3g", 0.3325, 0, 0.5]], "relaxed_in": "r²SCAN", "starting_structure": "a calculated one from the Alexandria database"}, "values": {"magnetic_order": "ferromagnetic", "kind_of_order_is_decided_in_this_method": true, "net_moment_μB_per_formula_unit": 5.41, "magnetisation_T": 0.7, "site_moments_μB": {"Fe": 3.55, "Pt1": 0.4, "Pt2": 0.41}, "spin_polarisation_at_fermi_level_percent": -39, "with_spin_orbit": {"sizes_of_spin_moments_μB": {"Fe": 3.54, "Pt": 0.35}, "net_spin_moment_μB_per_formula_unit": 5.12}, "without_it_on_the_same_k_points": {"sizes_of_spin_moments_μB": {"Fe": 3.55, "Pt": 0.4}, "net_spin_moment_μB_per_formula_unit": 5.38}, "list_of_orders": [{"order": "parallel spins", "energy_meV_per_magnetic_atom": 0}, {"order": "spins opposed in none of the Fe–Fe pairs at 4.53 Å and 1/3 at 4.78 Å", "energy_meV_per_magnetic_atom": 55}, {"order": "spins opposed in none of the Fe–Fe pairs at 4.53 Å and 2/3 at 4.78 Å", "energy_meV_per_magnetic_atom": 95}, {"order": "spins opposed in all of the Fe–Fe pairs at 4.53 Å and none at 4.78 Å", "energy_meV_per_magnetic_atom": 115}]}, "ground_state": {"method": "r²SCAN", "program": "dft", "energy_above_hull_meV_per_atom": 82}, "notes_on_the_results": {"notes": ["By their coarse meshes of k-points, the list's energies can be several meV off.", "The polarisation is averaged over about 0.1 eV, and is negative since it favours the minority spin.", "The crystal lies 82 meV per atom above another structure of this formula, one from OQMD in space group Cmmm.", "This is the lowest state found from seven collinear starts. The list's distances and energies, per Fe, are from rougher runs with fewer k-points, on the structure relaxed from parallel spins. With the two compared states relaxed and with the full k-points, the best other state of short period (spins opposed in none of the pairs at 4.53 Å and 2/3 at 4.78 Å) lies 92 meV per Fe higher. An order that turns over less often, as with two layers up and two down, or unevenly, as with one spin in four, lies closer to parallel spins, at +55 meV per Fe in the rougher runs, but isn't counted as the best other state. The list leaves out further states, from +123 up."]}}